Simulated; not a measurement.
{"material": "A free film of rutile (P4₂/mnm) SnO2 with (001) faces, 5 layers of cations thick, at its crystal's own lattice, bare", "series": ["A free film of rutile (P4₂/mnm) SnO2 with (001) faces, at its crystal's own lattice, bare. What changes is the thickness.", "A free film of a compound in the phase rutile (P4₂/mnm) with (001) faces, 5 layers of cations thick, at its crystal's own lattice, bare. What changes is the compound."], "method": "Plane-wave PAW DFT in VASP 6.6.1, with static nuclei and a 600 eV cutoff, on a neutral periodic film of Sn5O10 with 14 Å of vacuum and a dipole correction. It was cut from the crystal's r²SCAN+rVV10 structure (indexed on a cell of 4.748, 4.748 and 3.201 Å at 90.0°, 90.0° and 90.0°), with a face of 4.748 × 4.748 Å at 90.0°. Energies are on a 2×4 k-mesh that is shifted off Γ. Levels are on a 4×4 one with Γ, which can miss a band's edge, and so are HSE06's energies, as differences from r²SCAN+rVV10's. One-shot HSE06 is HSE06's energy and levels on r²SCAN+rVV10's orbitals, without self-consistency. There is no vibrational energy, substrate or electrode. The learned potential PET-MAD, with an electrostatic term of ours, relaxed 165 arrangements of a face on 1 cut between the layers of cations, with the inside held, and then 10 whole films. With its steps, r²SCAN+rVV10 relaxed 1 structure. No larger cell was searched, and no other phase unless the film fell into it. Every atom was free, with no symmetry. The other functionals' values are single points on that structure and on its crystal's. By our own marks, a film keeps its phase if at most a twentieth of its middle layers' bonds break, as few are new, and as vectors they lie within 0.35 Å of the crystal's on average. A bond that moves by over 1.2 Å counts as broken.", "known_errors": ["r²SCAN+rVV10's bare surface energies, as means over Wulff shapes, against 17 measured on oxides, nearly all by calorimetry on powders: 28% off on average (our mark is 25%), and 7 are too large in size; the changes between them are 79% off (mark 50%), and 37 of 49 go the right way. This missed our marks. The measurements disagree too: monoclinic ZrO2 has 3.45 J/m² by its heat of solution (Radha et al., 2009), and 1.93 by that of adsorbing water (Drazin and Castro, 2015).", "r²SCAN+rVV10's shifts of the outer atoms, against 18 from diffraction on TiO2, Al2O3, MgO and ZnO: 64% off on average (our mark is 40%), and 12 are too large in size; 16 of 18 have the right sign. This missed our marks.", "The crystals' ionisation energies in HSE06, one-shot or self-consistent, against 9 from photoemission on oxides and GaN: 7% off on average (our mark is 10%), and 3 are too large in size; the changes between them are 71% off (mark 50%), and 24 of 27 go the right way. This missed our marks.", "A search with twice the effort, from another seed, found a lower form, by over 0.02 J/m², in 0 of 40 bare films that keep their phase. The largest gain was 0.00 J/m², or 0% of their mean surface energy.", "The records give the forms so found, but a film with no such start may have missed as much.", "In PBEsol, Quantum ESPRESSO's energies for each area differ from VASP's by 1.1% on average, in 82 of our bare films.", "On average over the 16 of our bare SnO2 films that had both, one-shot HSE06 differs from self-consistent HSE06 by 1.1% in the energy for each area, +0.05 eV (+0.6%) in the ionisation energy and +0.01 eV (+0.5%) in the gap."], "thickness_at_the_crystal's_density_nm": 0.8, "r²SCAN+rVV10_phase": "Of the 18 bonds that its middle has as cut, it has broken 0, and it has made 0 new. As vectors they lie 0.09 Å from the crystal's. The coordination there is 6.0. So it keeps its phase.", "energies": {"about": "The film's energy over that of its crystal, for the area of its two faces, so it's their mean.", "surface_energy_J_per_m2": {"r²SCAN+rVV10": 2.414, "r²SCAN": 2.211, "PBEsol": 2.053, "LDA": 2.309, "one-shot HSE06": 2.129, "HSE06": 2.11, "spread_as_percent_of_the_main_value": 15}, "the_compound's_usual_phase": "rutile (P4₂/mnm)", "the_film's_energy_over_that_phase's_crystal_meV_per_cation": {"r²SCAN+rVV10": 1358.3, "r²SCAN": 1244.1, "PBEsol": 1155.4, "LDA": 1299.7, "one-shot HSE06": 1198.3, "HSE06": 1187.7}}, "r²SCAN+rVV10_stress": {"about": "The film's stress beyond its crystal's, as the mean of its two faces. It's positive where a face would shrink, and x is along the cell's first axis.", "surface_stress_N_per_m": {"xx": 2.75, "yy": 2.74, "xy": 3.89}}, "levels_eV": {"the_top's_vacuum_over_the_bottom's": {"r²SCAN+rVV10": 0.0, "r²SCAN": 0.0, "PBEsol": 0.0, "LDA": 0.0, "HSE06": 0.0}, "about_the_edges": "Against the vacuum beside each face. The film's own edges are its last filled and first empty levels, wherever in the film they lie. The crystal's edges are those of the bulk, placed by the mean potential at the middle layers' cations, so they leave out surface states and confinement.", "the_film's_own_edges": {"r²SCAN+rVV10": {"top": {"ionisation_energy": 6.7, "electron_affinity": 5.58}, "bottom": {"ionisation_energy": 6.69, "electron_affinity": 5.58}, "gap": 1.12}, "one-shot HSE06": {"top": {"ionisation_energy": 7.58, "electron_affinity": 5.35}, "bottom": {"ionisation_energy": 7.58, "electron_affinity": 5.35}, "gap": 2.23}, "HSE06": {"top": {"ionisation_energy": 7.49, "electron_affinity": 5.27}, "bottom": {"ionisation_energy": 7.48, "electron_affinity": 5.27}, "gap": 2.22}}, "the_crystal's_edges": {"r²SCAN+rVV10": {"top": {"ionisation_energy": 6.74, "electron_affinity": 4.96}, "bottom": {"ionisation_energy": 6.73, "electron_affinity": 4.96}, "gap": 1.78}, "one-shot HSE06": {"top": {"ionisation_energy": 7.61, "electron_affinity": 4.74}, "bottom": {"ionisation_energy": 7.61, "electron_affinity": 4.74}, "gap": 2.87}, "HSE06": {"top": {"ionisation_energy": 7.52, "electron_affinity": 4.64}, "bottom": {"ionisation_energy": 7.52, "electron_affinity": 4.64}, "gap": 2.88}}}, "r²SCAN+rVV10_structure": {"about": "Coordinations are Hoppe's effective ones, with their weighted bond lengths. An anion's charge is Bader's, with its hydrogens'. A face's anions are those down to 1.2 Å under its outer layer of cations.", "space_group_within_0.05_A": "Cmmm", "its_cut_leaves_two_like_faces": true, "the_crystal": {"coordination": 6.0, "bond_A": 2.061, "bader_charge_e": 2.6, "anions": ["4 O on 3 cations at 2.06 Å, -1.30 e"]}, "layers_of_cations_from_the_top": {"coordination": [4.0, 5.9, 6.0, 5.9, 4.0], "bond_A": [1.978, 2.089, 2.058, 2.089, 1.978], "bader_charge_e": [2.34, 2.57, 2.59, 2.57, 2.34]}, "spacings_between_them_A": [1.36, 1.691, 1.691, 1.361], "their_changes_from_the_crystal's_percent": [-15.0, 5.7, 5.7, -15.0], "each_face's_anions_and_any_foreign_ones_inside": {"top": ["2 O on 2 cations at 2.05 Å, -1.16 e"], "bottom": ["2 O on 2 cations at 2.05 Å, -1.16 e"]}, "cell_A": [[4.748, 0.0, 0.0], [0.0, 4.748, 0.0], [0.0, 0.0, 20.6]], "fractional_positions": {"O": "0.7081 0.7084 0.6601; 0.2857 0.2861 0.6601; 0.7971 0.1970 0.5758; 0.1966 0.7974 0.5758; 0.3033 0.3037 0.5000; 0.6904 0.6908 0.5000; 0.1965 0.7973 0.4242; 0.7970 0.1969 0.4242; 0.2855 0.2860 0.3399; 0.7079 0.7083 0.3399", "Sn": "0.9969 0.9972 0.6481; 0.4969 0.4973 0.5821; 0.9969 0.9973 0.5000; 0.4969 0.4972 0.4179; 0.9968 0.9971 0.3519"}}, "run_times": ["a crystal's r²SCAN+rVV10 relaxation in VASP, with steps from PET-MAD (6 atoms): 398 s on 16 vCPUs (AMD EPYC).", "a search of the faces with the learned potential PET-MAD, 2 runs (15 atoms): 83 to 117 s each on 16 vCPUs (AMD EPYC, Intel Xeon).", "a film's r²SCAN+rVV10 relaxation in VASP, with steps from PET-MAD (15 atoms): 203 s on 16 vCPUs (Intel Xeon).", "a film's single points in VASP, in r²SCAN+rVV10, r²SCAN, PBEsol and the LDA, with Bader's charges by critic2 (15 atoms): 308 s on 16 vCPUs (AMD EPYC).", "a film's one-shot HSE06 single point in VASP, after one in r²SCAN+rVV10 (15 atoms): 395 s on 16 vCPUs (AMD EPYC).", "a film's HSE06 single point in VASP, after one in r²SCAN+rVV10 (15 atoms): 2,219 s on 32 vCPUs (AMD EPYC).", "a crystal's single points in VASP, in r²SCAN+rVV10, r²SCAN, PBEsol and the LDA, with Bader's charges by critic2 (6 atoms): 355 s on 8 vCPUs (AMD EPYC).", "a crystal's one-shot HSE06 single point in VASP, after one in r²SCAN+rVV10 (6 atoms): 417 s on 8 vCPUs (AMD EPYC).", "a crystal's HSE06 single point in VASP, after one in r²SCAN+rVV10, 2 runs (6 atoms): 7,288 to 9,553 s each on 32 vCPUs (AMD EPYC).", "a crystal's single points in VASP, in r²SCAN+rVV10, r²SCAN, PBEsol and the LDA, with Bader's charges by critic2 (6 atoms): 265 s on 16 vCPUs (Intel Xeon).", "a crystal's one-shot HSE06 single point in VASP, after one in r²SCAN+rVV10 (6 atoms): 343 s on 16 vCPUs (AMD EPYC)."]}